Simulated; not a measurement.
{"formula": "Y2ScCu", "space_group": "Pnma", "property": "electric field gradients and quadrupole couplings", "method": {"name": "r²SCAN", "program": "dft", "known_error": "In our tests on 74 crystals, 83 quadrupole couplings of various elements lay typically 10% from the measured ones, and within 25% four times in five, though small ones can be far off."}, "notes": ["The gradients are for atoms at rest. Vzz is the tensor's principal value of largest size. A coupling is the size of eQVzz/h, for the isotope's tabulated quadrupole moment Q (Stone, IAEA, INDC(NDS)-0833, 2021)."], "caution": "Some of these results are doubtful; see the notes after them.", "structure": {"cell": {"a": 6.697, "b": 9.355, "c": 6.423}, "sites": [["Y", "8d", 0.2021, 0.0607, 0.1968], ["Sc", "4c", 0.0285, 0.25, 0.6282], ["Cu", "4c", 0.4194, 0.25, 0.4831]], "relaxed_in": "r²SCAN", "starting_structure": "a calculated one from the Alexandria database"}, "values": {"sites": {"Y": {"Vzz_1e21_V_per_m2": -5.56, "asymmetry": 0.3}, "Sc": {"Vzz_1e21_V_per_m2": -1.91, "asymmetry": 0.7, "isotope": "45Sc", "quadrupole_coupling_size_MHz": 10.2, "highest_NQR_line_MHz": 2.06}, "Cu": {"Vzz_1e21_V_per_m2": 3.32, "asymmetry": 0.39, "Vzz_axis": "at 41° to its shortest bond (to Sc)", "isotope": "63Cu", "quadrupole_coupling_size_MHz": 17.6, "highest_NQR_line_MHz": 9.04}}}, "ground_state": {"method": "r²SCAN", "program": "dft", "energy_above_hull_meV_per_atom": 45, "magnetic_order": "none"}, "notes_on_the_results": {"notes": ["By Löwdin's projections, Cu's d orbitals hold 9.65 electrons, and dxy + dx²−y² − (dxz + dyz)/2 − dz² is −0.01, with z along the axis of Vzz. These counts move charge from anions to cations, so they compare only between sites with like neighbours, and to about 0.03 electron. A positive imbalance makes Vzz more positive, but uneven p orbitals, which aren't counted, often outweigh it.", "At Y and Sc, a coarser mesh of k-points may change the gradient by up to a quarter, or by 0.04 × 10²¹ V/m² where it is small."]}, "run_times": {"this_property": ["r²SCAN single point with electric field gradients, 2 runs (16 atoms): 14 s (240 k-points) and 18 s (480 k-points) on 16 vCPUs.", "r²SCAN single point (16 atoms, 240 k-points): 21 s on 16 vCPUs (Intel Xeon).", "Together these used 14 vCPU-minutes."]}}